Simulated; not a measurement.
{"step": "MoO2Cl2* → MoOCl2* + O*", "covered_by": "B*, 18 in the cell, or 16.2 a nm²", "face": "Mo(321)", "about": "Part of a network of reactions for the thermal atomic layer deposition of Mo on itself. The slab was cut from the crystal at rev-vdW-DF2's lattice (a = 3.149 Å), and is 8.2 Å thick, with its lowest 45% of atoms held. It has narrow (110) terraces, between close-packed steps. In rev-vdW-DF2's tests of this slab with Cl, CO and an adatom, a finer k-mesh than the energies' moved an energy of adsorption by up to 0.02 eV (0.9%), a wider cell (where the site was the same) by 0.010 eV (0.5%), and more held layers by 0.007 eV (0.4%), where the percentages are of those energies' mean size.", "method": "Plane-wave PAW DFT in our DFT code. rev-vdW-DF2 made the structures and vibrations, from starts that learned potentials proposed, and r²SCAN+rVV10, optB88-vdW and RPBE are single points on those structures. optB88-vdW is close kin to rev-vdW-DF2, so their agreement shows little. RPBE has no dispersion, so it binds large fragments too weakly, to the slab and to each other. A star marks what is adsorbed. Energies are electronic, with no zero-point energy unless they say so. PET-MAD ran with D3 dispersion. The slab is Mo66, with its lowest 30 atoms held, in a cell of 1.11 nm² by 27.5 Å, with a dipole correction. Its k-mesh is 2×2 shifted for structures and 3×3 for energies, which are extrapolated from a Gaussian smearing of 0.2 eV. Each energy had a search for lower electronic states. rev-vdW-DF2's also tested for a magnet, and the other methods have spin only where it found one. In a bond or a structure the slab's atoms are marked (s) and the layer's (l), and z is from the slab's highest atom under the layer alone. Atoms count as bonded within 1.22 times the sum of their covalent radii plus 0.1 Å, and hollows of different stacking aren't told apart. Wavenumbers are with the slab held still, so by the reduced mass the stretch of a bond to one of its atoms is too low, by up to about half where that atom is much the lighter. The layer is held still too, so the stretch of a heavy atom's bond to one of its light atoms can be several times too low. The layer serves as the surface. Its atoms stay near their places in the lowest arrangement found in which all touch the slab, and none of the slab's moves by over about 1.8 Å. Each energy is taken against that layer alone. Whatever the equation names is added to the whole layer. Whether such a layer would form, or last at a process's temperature, isn't tested here. Each reactant and product is at its lowest found, in a cell of its own with the whole layer.", "the_layer_alone_in_rev-vdW-DF2": {"copies_by_their_bonds": {"B to 3 Mo": 10, "B to 4 Mo": 6, "B to 5 Mo": 2}, "contacts_of_bonding_length_between_copies": {"B–B": 26}, "it_rebuilds_the_face": "It moves atoms of the slab by up to about 1.2 Å."}, "search": "The learned potential PET-MAD began 18 scans and 40 guesses with the bonds half made, and refined the lowest. Another search began from a low pose of MoO2Cl2* that DFT had relaxed. DFT tried only the lowest few paths, and a lower one may exist. Moves between sites are taken to be faster than the step.", "known_errors": ["Against 15 barriers of small molecules on Ru, Rh, Ir and NiAl, derived from measurements (three are those of functionals that match molecular beams, one of them RPBE), the mean absolute error was 0.41 eV (46% of the mean size) in rev-vdW-DF2, 0.50 (55%) in r²SCAN+rVV10, 0.35 (39%) in optB88-vdW and 0.16 (18%) in RPBE. On average rev-vdW-DF2 put the 7 from the gas 0.56 eV (77%) too low, the 5 splittings on the surface 0.29 eV (31%) too low and the 3 recombinations 0.28 eV (22%) too high. In rev-vdW-DF2, 29 differences between them of over 0.2 eV (0.87 on average) were 58% off, and 86% had the right sign. So rev-vdW-DF2 missed our pass mark (0.2 eV and 25%, with differences under 50% off and 85% right in sign). RPBE met it. Trends between faces are barely tested. No measured case had a halogen, a precursor or a large ligand, or was on Mo or a silicide.", "In all 26 whole reactions that were checked against tabulated enthalpies (of metal halides, carbonyls and RuO₄), all four methods put the way from the gaseous precursor to the film too far uphill, by a mean 1.6 to 1.9 eV a molecule (47% to 57% of the mean size). Their spread doesn't show this error, and how it's shared among the steps is unknown.", "That check is of clean faces. Among spectators only two values were checked, water's binding among O on Ru and CO's barrier to burning among O on Rh (with 0.44 of a layer, against the measured 0.5), and the mean absolute error was 0.18 eV (20% of the mean size) in rev-vdW-DF2, 0.33 (37%) in r²SCAN+rVV10, 0.18 (21%) in optB88-vdW and 0.27 (30%) in RPBE. These are too few for a pass.", "A lower arrangement may exist. A fragment that is no step's reactant has seldom had such a start.", "Of 161 random states and tops on covered faces, a search twice as long from another seed found one lower by over 0.1 eV for 29 (18%), by 1.12 eV at most, and only a higher one for 25. It found one for 1 of the 2 that had none.", "In 14 random cases with no spin in the narrower cells, VASP's r²SCAN+rVV10 gave the saddles' heights over their two ends within 0.008 eV of this program's on average (1.0% of their mean size), and 0.04 eV at worst."], "outcome": "The top is a saddle that was converged on DFT's forces, with a negative curvature along its mode. DFT relaxations from its two sides gave the structures before and after it. Those could stop at 0.05 eV/Å, so either may be a shelf and no true minimum.", "top_above_the_reactants_eV": {"covered": {"rev-vdW-DF2": 1.11, "r²SCAN+rVV10": 1.22, "optB88-vdW": 1.14, "RPBE": 1.4, "range": "0.29 eV, 24% of their mean size (0.11 eV without RPBE)"}, "clean": {"rev-vdW-DF2": 0.28, "r²SCAN+rVV10": 0.25, "optB88-vdW": 0.29, "RPBE": 0.3}}, "top_above_the_free_molecule_eV": {"covered": {"rev-vdW-DF2": -2.31, "r²SCAN+rVV10": -2.39, "optB88-vdW": -2.32, "RPBE": -0.49, "range": "1.90 eV, 101% of their mean size (0.08 eV without RPBE)", "signs": "agree"}, "clean": {"rev-vdW-DF2": -5.89, "r²SCAN+rVV10": -6.57, "optB88-vdW": -5.8, "RPBE": -3.85}}, "rise_of_the_top_from_the_clean_face_eV": {"rev-vdW-DF2": 3.58, "r²SCAN+rVV10": 4.18, "optB88-vdW": 3.49, "RPBE": 3.36, "range": "0.82 eV, 22% of their mean size (0.69 eV without RPBE)", "signs": "agree"}, "rates": {"about": "By transition-state theory, at kT/h over the highest in free energy of the top and the two sides, with no tunnelling, diffusion or count of equivalent paths. Where two fragments meet, a constant is per site, and is to be multiplied by both coverages. The adsorbate's atoms vibrate harmonically on a rigid slab, with imaginary modes and those under 50 cm⁻¹ raised to that, which understates the entropy of what is loosely bound. They leave out the layer's own vibrations and the entropy of its arrangements. The products apart have no energy here, so no rise to them is counted.", "°C": [200, 300, 400], "forward": {"rev-vdW-DF2_zero_point_change_to_the_top_eV": -0.04, "rev-vdW-DF2_prefactor_over_the_top_at_300_°C_per_s": "9.3e+12", "log10_rate_constant_per_s": {"rev-vdW-DF2": [1.5, 3.5, 5.0], "r²SCAN+rVV10": [0.4, 2.6, 4.2], "optB88-vdW": [1.2, 3.3, 4.8], "RPBE": [-1.5, 1.0, 2.8], "range": [3.0, 2.5, 2.2], "range_without_RPBE": [1.1, 0.9, 0.8]}}, "from_the_gas": {"about": "Of an ideal gas that is trapped at every collision, and then either leaves or takes this step, on 15 sites a nm².", "collisions_per_site_and_s_at_10_Pa": [5700.0, 5200.0, 4800.0], "log10_chance_per_collision": {"rev-vdW-DF2": [0.0, 0.0, 0.0], "r²SCAN+rVV10": [0.0, 0.0, 0.0], "optB88-vdW": [0.0, 0.0, 0.0], "RPBE": [-0.9, -1.6, -2.1], "range": [0.9, 1.6, 2.1], "range_without_RPBE": [0.0, 0.0, 0.0]}}}, "in_rev-vdW-DF2": {"apart": {"MoO2Cl2*": "Mo to 2 B and 2 Mo; Cl to 1 Mo; O to 1 B; O to 1 Mo"}, "along_the_path": {"before": {"eV_against_the_top_on_the_structures_mesh": -1.08, "parting_Mo1–O5_Å": 1.79, "bonded": "Mo to 2 B and 2 Mo; Cl to 1 Mo; O to 1 B; O to 1 Mo"}, "top": {"eV_against_the_top_on_the_structures_mesh": 0.0, "parting_Mo1–O5_Å": 2.49, "bonded": "Mo to 2 B and 3 Mo; Cl to 1 Mo; O to 1 B; O to 3 Mo"}, "after": {"eV_against_the_top_on_the_structures_mesh": -1.28, "parting_Mo1–O5_Å": 3.31, "bonded": "Mo to 2 B and 3 Mo; Cl to 1 Mo; O to 1 B; O to 3 Mo"}}, "at_the_top": {"bonds_to_the_slab_Å": {"Mo1–B(l)": [2.31, 2.39], "Mo1–Mo(s)": [2.61, 2.77, 3.26], "Cl2–Mo(s)": [2.43], "O4–B(l)": [1.38], "O5–Mo(s)": [2.01, 2.2, 2.25]}, "own_bonds_Å": {"Mo1–Cl2": 2.43, "Mo1–Cl3": 2.31, "Mo1–O4": 1.95, "Mo1–O5": 2.49}, "bader_charge_e": -1.86, "bader_charges_e": {"Mo1": 1.43, "Cl2": -0.47, "Cl3": -0.49, "O4": -1.26, "O5": -1.06}, "work_function_eV": {"the_layer_alone": 5.0, "with_it": 5.6}, "wavenumbers_cm-1": "183i 55 69 98 139 149 189 225 271 299 315 366 471 481 742", "structure_Å": "Mo1 0.00 0.00 1.63; Cl2 2.09 0.64 2.70; Cl3 -1.00 1.08 3.41; O4 -0.99 -1.68 1.67; O5 -1.88 0.98 0.33; Mo(s) -1.57 -0.69 -1.14; Mo(s) -0.12 1.57 -0.45; Mo(s) 2.35 0.59 0.29; B(l) 0.66 -0.54 -0.60; B(l) 1.47 -1.47 0.62; B(l) -1.35 -2.40 0.55; Mo(s) -3.47 1.23 -1.17"}}, "doubts": ["Some of these results are doubtful; see the notes after them."], "notes_on_the_results": {"doubts": ["On PET-MAD 27 of 112 starts of MoO2Cl2* broke up, so it may split as it lands. Its state is only the lowest that stayed whole.", "In rev-vdW-DF2 2 of 5 starts of MoO2Cl2* on the clean face didn't stay as they were. The lowest of those became MoO2Cl* + Cl*, 0.04 eV above the given state, which may be short-lived.", "On PET-MAD 71 of 112 starts of MoO2Cl2* on the clean face broke up, so it may split as it lands. Its state is only the lowest that stayed whole."]}, "run_times": ["a search for a fragment's layers with the learned potential PET-MAD (92 atoms): 2,033 s on 16 vCPUs (AMD EPYC).", "anneals by molecular dynamics, and relaxations with a learned potential, and not DFT (84 atoms): 122 s on one shared H100.", "relaxations with a learned potential, and not DFT (84 atoms): 2 s on one shared H100.", "rev-vdW-DF2 relaxation of a slab in our DFT code, 5 runs (84 atoms): 84 to 237 s each on 16 vCPUs (AMD EPYC, Intel Xeon).", "rev-vdW-DF2 single point on a slab in our DFT code, with a search for lower electronic states, 4 runs (84 to 89 atoms): 67 to 704 s each on 16 vCPUs (AMD EPYC, Intel Xeon).", "a search for a fragment's poses with the learned potential PET-MAD (89 atoms): 1,005 s on 16 vCPUs (AMD EPYC).", "a search for a step's saddles with the learned potential PET-MAD, 2 runs (89 atoms): 1,367 to 1,741 s each on 16 vCPUs (AMD EPYC, Intel Xeon).", "rev-vdW-DF2 search for a saddle and its ends in our DFT code, with the learned potential PET-MAD choosing the steps, 2 runs (89 atoms): 881 to 1,510 s each on 16 vCPUs (Intel Xeon).", "r²SCAN+rVV10 single point on a slab in our DFT code, with a search for lower electronic states, 2 runs (84 to 89 atoms): 250 to 731 s each on 16 vCPUs (AMD EPYC, Intel Xeon).", "optB88-vdW single point on a slab in our DFT code, with a search for lower electronic states, 2 runs (84 to 89 atoms): 66 to 102 s each on 16 vCPUs (AMD EPYC).", "RPBE single point on a slab in our DFT code, with a search for lower electronic states, 2 runs (84 to 89 atoms): 88 to 118 s each on 16 vCPUs (AMD EPYC, Intel Xeon).", "rev-vdW-DF2 force constants of an adsorbate by finite differences in our DFT code (89 atoms): 734 s on 16 vCPUs (Intel Xeon)."]}